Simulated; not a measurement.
{"formula": "SrLa3Rh", "space_group": "P6_3/mmc", "property": "plasma frequency and Fermi velocity", "method": {"name": "r²SCAN", "program": "The DFT code and BoltzTraP2 26.3.1", "known_error": "In our tests on 28 metals, its plasma frequencies missed the measured ones by 13% in the median and were mostly too high, most of all in the magnets Fe and FeSn, at 1.7 and 2.6 times the measured."}, "notes": ["BoltzTraP2 interpolated the bands from 60 irreducible k-points. The sums over the Fermi surface are at 300 K, without spin–orbit coupling. The plasma frequency is Drude's, unscreened. All electrons are taken to have one mean free path λ, which isn't calculated. Correlations that make electrons heavier are left out.", "These are the figures of the magnetic order that is given, and can change much with that order."], "caution": "The crystal's structure or ground state is in some doubt; see the notes after the results.", "values": {"plasma_frequency_eV": 2.25, "rms_fermi_velocity_1e5_m_per_s": 2.64, "resistivity_times_mean_free_path_1e-16_ohm_m2": 30.0, "lowest_plasma_frequency_eV": 1.95, "highest_plasma_frequency_eV": 2.75, "resistivity_times_mean_free_path_along_best_axis_1e-16_ohm_m2": 20.6, "resistivity_times_mean_free_path_along_worst_axis_1e-16_ohm_m2": 38.9, "spin_polarisation_of_current_percent": -27}, "structure": {"cell": {"a": 8.172, "c": 6.597}, "sites": [["Sr", "2c", "1/3", "2/3", 0.25], ["La", "6h", 0.8335, 0.667, 0.25], ["Rh", "2a", 0, 0, 0]], "relaxed_in": "r²SCAN", "starting_structure": "a calculated one from the Alexandria database"}, "ground_state": {"method": "r²SCAN", "program": "dft", "energy_above_hull_meV_per_atom": 81, "magnetic_order": "ferromagnetic", "kind_of_order_is_decided_in_this_method": false}, "notes_on_the_results": {"notes": ["The plasma frequency is 1.95 eV in the ab plane and 2.75 along c, with a root mean square of 2.25.", "The resistivity times λ is 38.9 × 10⁻¹⁶ Ω m² in the ab plane and 20.6 along c, with a harmonic mean of 30.0.", "The mean plasma frequency is 1.36 eV for the majority spin and 1.79 eV for the minority spin, which add in squares. In these sums the two spins have 0.65 and 0.41 states per eV and atom, with root-mean-square velocities of 2.03 and 3.38 × 10⁵ m/s. With one relaxation time, the current's spin polarisation is 27%, in favour of the minority spin.", "The remaining notes are on the crystal's structure and ground state.", "The magnetic order is undecided, since a rougher run with opposed spins, which are slight within the atomic spheres, ended near or below parallel spins and wasn't followed up. DFT often gives a metal weak moments that the real one lacks, so this one's may not be real."]}, "run_times": {"this_property": ["r²SCAN single point with band energies, 3 runs (10 atoms, 288 k-points, spin-polarised): from 31 s (bands at 28 k-points) to 56 s (bands at 60 k-points) on 16 vCPUs, summing to 2.4 min.", "BoltzTraP2, band interpolation and Boltzmann transport, 2 runs (10 atoms): 3 s (21 bands, 28 irreducible k-points) and 4 s (20 bands, 60 irreducible k-points) on 4 vCPUs (Intel Xeon).", "Together these used 38 vCPU-minutes."]}}